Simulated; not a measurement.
{"formula": "MgHf2Ti3N6", "space_group": "C2/m", "property": "plasma frequency and Fermi velocity", "method": {"name": "r²SCAN", "program": "The DFT code and BoltzTraP2 26.3.1", "known_error": "In our tests on 28 metals, its plasma frequencies missed the measured ones by 13% in the median and were mostly too high, most of all in the magnets Fe and FeSn, at 1.7 and 2.6 times the measured."}, "notes": ["BoltzTraP2 interpolated the bands from 10432 irreducible k-points. The sums over the Fermi surface are at 300 K, without spin–orbit coupling. The plasma frequency is Drude's, unscreened. All electrons are taken to have one mean free path λ, which isn't calculated. Correlations that make electrons heavier are left out."], "structure": {"cell": {"a": 13.444, "b": 3.08, "c": 6.158, "beta": 103.48}, "sites": [["Mg", "2a", 0, 0, 0], ["Hf", "4i", 0.3377, 0, 0.6726], ["Ti", "2c", 0, 0, 0.5], ["Ti", "4i", 0.3405, 0, 0.1743], ["N", "4i", 0.1657, 0, 0.588], ["N", "4i", 0.1678, 0, 0.0755], ["N", "4i", 0.4977, 0, 0.2522]], "relaxed_in": "r²SCAN", "starting_structure": "a calculated one from the Alexandria database"}, "values": {"plasma_frequency_eV": 3.93, "rms_fermi_velocity_1e5_m_per_s": 4.67, "resistivity_times_mean_free_path_1e-16_ohm_m2": 16.2, "lowest_plasma_frequency_eV": 3.36, "highest_plasma_frequency_eV": 4.76, "resistivity_times_mean_free_path_along_best_axis_1e-16_ohm_m2": 11.9, "resistivity_times_mean_free_path_along_worst_axis_1e-16_ohm_m2": 21.3}, "ground_state": {"method": "r²SCAN", "program": "dft", "energy_above_hull_meV_per_atom": 41, "magnetic_order": "none"}, "notes_on_the_results": {"notes": ["The plasma frequency is 4.76 eV along b, 3.53 at 21° from [10−1] and 3.36 at 21° from [101], with a root mean square of 3.93. On their own k-mesh, these sums have 0.28 states per eV and atom at the Fermi level.", "The resistivity times λ is 11.9 × 10⁻¹⁶ Ω m² along b, 18.5 at 10° from a and 21.3 at 10° from the normal to the ab plane, with a harmonic mean of 16.2."]}, "run_times": {"this_property": ["r²SCAN single point with band energies, 15 runs (12 atoms, 405 k-points): from 9 s (bands at 168 k-points) to 32 s (bands at 320 k-points) on 16 vCPUs, summing to 5.7 min.", "BoltzTraP2, band interpolation and Boltzmann transport, 3 runs (12 atoms, 5 bands): from 4 s (168 irreducible k-points) to 8 s (1,171 irreducible k-points) on 4 vCPUs (AMD EPYC), summing to 18 s.", "BoltzTraP2, band interpolation and Boltzmann transport, 2 runs (12 atoms, 5 bands): 26 s (3,554 irreducible k-points) and 6.0 min (10,432 irreducible k-points) on 32 vCPUs (AMD EPYC).", "Together these used 5.0 vCPU-hours."]}}